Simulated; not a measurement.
{"formula": "CoGaAlO4", "space_group": "P4_122", "property": "relaxed structure and formation energy", "method": {"name": "r²SCAN+U (U = 2.3 eV on Co)", "program": "dft", "known_error": "On oxides and halides with a U in our tests, it missed measured formation enthalpies by 0.03 eV per atom and volumes by 1% on average. Its competing phases and elements may have used any of our builds. Put on one zero, their energies agreed within 0.13 meV per atom in nine of ten, but about one magnetic run in fifty ended in another state."}, "notes": ["A learned potential took the relaxation's first steps, and DFT finished it. No distortion of lower symmetry was looked for, except any that an order of spins or orbitals brings, so the crystal may be unstable against one.", "The hull is built from a list of measured and predicted phases of these elements, in the same method. Most of those were relaxed by a learned potential and then loosely by DFT, which in a few left the potential's cell as it was.", "The energies of the metals with a U, and of O₂, F₂ and Cl₂, each have a shift that is fitted to measured formation enthalpies.", "A label such as O1 counts that element's sites, in the structure's order.", "The formation energy is relative to Co's fitted energy, α-Ga, fcc Al and O₂'s fitted energy.", "Its gap is called direct or indirect in the zone of the magnetic cell, which is twice as large as the crystal's primitive cell and folds its bands.", "In our tests on oxides, the gap in r²SCAN with a U missed measured ones by 0.5 eV on average, and was about as often too wide as too narrow.", "r²SCAN+U can choose the wrong magnetic order, or give one to a crystal that really has none."], "caution": "Some of these results are doubtful; see the notes after them.", "structure": {"cell": {"a": 5.825, "c": 8.151}, "sites": [["Co", "4a", 0, 0.2412, 0], ["Ga", "4b", 0.5, 0.2422, 0], ["Al", "4c", 0.2572, 0.2572, 0.375], ["O", "8d", 0.0007, 0.2636, 0.7445], ["O", "8d", 0.2622, 0.4924, 0.9926]], "relaxed_in": "r²SCAN+U (U = 2.3 eV on Co)", "before_relaxation": {"source": "a calculated one from the Open Quantum Materials Database", "space_group": "P4_122", "cell": {"a": 5.826, "c": 8.168}, "sites": [["Co", "4a", 0, 0.2411, 0], ["Ga", "4b", 0.5, 0.2417, 0], ["Al", "4c", 0.2567, 0.2567, 0.375], ["O", "8d", 0, 0.2619, 0.7459], ["O", "8d", 0.2607, 0.4928, 0.9934]]}}, "values": {"formation_energy_eV_per_atom": -2.33, "energy_above_hull_meV_per_atom": 65, "band_gap_eV": 3.23, "gap_is_direct": true, "least_direct_gap_eV": 3.23, "density_g_per_cm3": 5.28, "volume_Å3_per_atom": 9.88, "magnetic_order": "antiferromagnetic", "kind_of_order_is_decided_in_this_method": true, "net_moment_μB_per_formula_unit": 0.0, "dimensions_of_bonding": 3, "is_polar": false, "nearest_neighbours_Å": {"Al–O": 1.79, "Ga–O": 1.97, "Co–O": 2.08}, "neighbours": {"Co": "6 O (2 at 2.08, 2 at 2.09 and 2 at 2.12 Å) [CoO₆ octahedron, angles 86 to 95°]", "Ga": "6 O (2 at 1.97, 2 at 1.98 and 2 at 2.01 Å) [GaO₆ octahedron, angles 85 to 93°]", "Al": "4 O (2 at 1.79 and 2 at 1.81 Å) [AlO₄ tetrahedron]", "O1": "1 Al at 1.79 Å, 1 Ga at 1.97 Å and 2 Co at 2.08 and 2.09 Å", "O2": "1 Al at 1.81 Å, 2 Ga at 1.98 and 2.01 Å and 1 Co at 2.12 Å"}, "shortest_distances_of_other_pairs_Å": {"Co–Co": 2.85, "Co–Ga": 2.9, "Ga–Ga": 2.94, "Ga–Al": 3.37, "Co–Al": 3.41, "Al–Al": 3.49}, "lowest_mixture_of_other_formulas": [{"formula": "CoAl2O4", "space_group": "Fd-3m", "share_of_atoms": 0.5, "formation_energy_eV_per_atom": -2.834, "structure_is_from": "the Materials Project"}, {"formula": "CoGa2O4", "space_group": "Fd-3m", "share_of_atoms": 0.5, "formation_energy_eV_per_atom": -1.956, "structure_is_from": "the Materials Project"}], "energy_above_that_mixture_meV_per_atom": 65}, "notes_on_the_results": {"notes": ["Through its 6 O, Co shares edges with 2 Co and 4 Ga, and corners with 6 Al. Through its 6 O, Ga shares edges with 4 Co and 2 Ga, and corners with 6 Al. Through its 4 O, Al shares corners with 6 Co and 6 Ga.", "Another structure of this formula, one from OQMD in space group P4_122 too but with its atoms arranged differently, lies 59 meV per atom below the crystal. That structure has a formation energy of −2.389 eV per atom and 9.8 Å³ per atom, and is listed with 28 atoms in its primitive cell. On its own mesh of k-points, that structure's gap is 2.6 eV in r²SCAN+U (a full calculation may find another magnetic order, and a gap that differs by about 1 eV).", "Occupations of the d shells' natural orbitals, out of 1 for each spin, with U = 2.3 eV on Co: Co, majority 1.00 × 5 and minority 0.99 × 2, 0.13, 0.12, 0.04.", "The electrons with a U may settle in several states, and this is the lowest that a search found in this cell."]}, "run_times": {"relaxation_and_ground_state": ["The learned potential PET-OMat, first guess at the structure, which DFT may not use (28 atoms): 10 s on 4 vCPUs (AMD EPYC).", "r²SCAN+U single point, 7 runs (28 atoms): from 12 s (36 k-points, light settings) to 27 s (36 k-points, spin-polarised, light settings) on 4 vCPUs (Intel Xeon), summing to 2.5 min.", "r²SCAN+U single point, 11 runs (spin-polarised): from 11 s (56 atoms, 16 k-points, light settings) to 48 s (56 atoms, 96 k-points) on 16 vCPUs, summing to 3.8 min.", "r²SCAN+U search for the lowest filling of the orbitals, 2 runs (spin-polarised, light settings): 27 s (56 atoms, 4 k-points) and 2.5 min (28 atoms, 8 k-points) on 4 vCPUs.", "r²SCAN+U relaxation (28 atoms, 36 k-points, spin-polarised, 5 steps): 16 s on 16 vCPUs (AMD EPYC).", "r²SCAN+U single point with band energies, 2 runs (56 atoms, 96 k-points, spin-polarised): 94 s (bands at 52 k-points) and 2.0 min (bands at 5 k-points) on 16 vCPUs.", "Together these used 2.4 vCPU-hours."]}}